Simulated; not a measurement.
{"material": "amorphous La₈₃Hf₁₇ oxide", "nominal_atomic_percent": {"Hf": 6.58, "La": 32.11, "O": 61.32}, "how_its_cells_were_made": "The learned potential PET-MAD-S 1.6 cooled 6 melts of about 100 atoms (starting temperature 3500 to 4400 K) at 83 to 260 K/ps, with its pressure corrected to DFT's, to 45% of their starting temperature, and then to 300 K in a few ps. VASP, in r²SCAN+rVV10 without spin, then relaxed each glass's atoms and volume at 0 K. Springs kept the hot anions from pairing. So fast a quench leaves more disorder than a real glass has, and the composition may really crystallise or unmix.", "cell": "Number 4 of 6. One cell's values scatter about the glass's.", "atoms_in_the_cell": {"Hf": 6, "La": 32, "O": 60}, "structure": {"method": "A learned potential's quench, last relaxed in r²SCAN+rVV10 by our DFT code.", "cubic_cell_side_angstrom": 11.629, "positions_angstrom": {"Hf": [[7.62, 1.08, 9.83], [8.33, 4.9, 2.03], [7.85, 6.62, 10.62], [0.22, 3.84, 6.22], [7.75, 1.21, 6.59], [11.49, 9.16, 6.11]], "La": [[6.4, 0.92, 1.48], [11.27, 6.87, 8.98], [10.76, 7.53, 1.72], [2.96, 1.32, 1.51], [2.02, 0.94, 5.23], [2.03, 6.83, 11.61], [4.6, 5.19, 1.79], [2.97, 9.17, 7.3], [2.39, 6.92, 4.16], [0.47, 4.09, 2.52], [1.35, 9.99, 10.35], [3.65, 9.54, 1.94], [9.43, 2.26, 3.95], [4.49, 1.03, 7.95], [5.83, 6.73, 5.25], [5.21, 10.11, 10.4], [1.58, 3.47, 9.79], [10.99, 0.42, 7.84], [10.92, 1.02, 0.41], [5.43, 10.91, 4.65], [5.46, 3.56, 10.47], [7.7, 4.51, 7.69], [4.4, 6.59, 8.9], [5.73, 2.96, 4.4], [3.36, 4.41, 6.59], [0.45, 10.36, 3.01], [9.12, 9.77, 11.0], [8.97, 10.46, 4.3], [7.58, 9.07, 7.59], [9.56, 6.51, 5.14], [9.95, 3.92, 10.84], [6.97, 8.18, 2.15]], "O": [[8.42, 0.49, 11.63], [4.72, 2.95, 0.99], [9.57, 0.89, 5.79], [4.65, 7.57, 2.97], [7.65, 3.02, 5.72], [6.13, 10.31, 2.34], [9.16, 9.11, 1.79], [7.58, 6.12, 3.48], [1.08, 4.74, 7.86], [9.99, 4.39, 6.19], [4.44, 4.93, 4.19], [5.5, 5.05, 7.0], [11.46, 8.26, 11.15], [10.21, 0.33, 2.73], [6.46, 5.69, 9.57], [6.42, 11.33, 6.79], [6.99, 9.02, 4.85], [3.79, 5.41, 10.97], [6.78, 5.52, 0.78], [5.7, 1.03, 10.38], [2.23, 5.53, 2.04], [7.37, 3.23, 2.65], [3.95, 2.31, 5.93], [5.27, 8.62, 8.41], [6.58, 2.18, 8.09], [11.27, 2.25, 9.87], [9.22, 5.46, 9.37], [10.22, 5.57, 3.02], [11.11, 7.27, 6.72], [1.48, 8.31, 2.18], [3.53, 8.72, 11.48], [1.13, 11.26, 0.81], [3.59, 11.14, 6.22], [0.18, 11.07, 5.27], [0.64, 9.8, 7.89], [10.64, 8.56, 4.18], [3.32, 10.84, 9.16], [2.15, 7.58, 9.24], [1.37, 4.98, 5.02], [3.71, 3.18, 8.82], [8.91, 1.16, 8.28], [1.69, 8.79, 5.28], [10.9, 11.08, 10.17], [2.52, 11.29, 3.27], [0.2, 2.68, 4.38], [9.22, 6.11, 0.48], [9.87, 3.39, 1.56], [0.94, 2.09, 7.06], [7.77, 6.69, 6.62], [8.84, 8.03, 9.46], [4.81, 1.22, 3.24], [4.31, 11.4, 0.66], [6.97, 8.3, 11.42], [9.55, 9.82, 6.54], [1.11, 2.62, 0.79], [0.39, 5.28, 10.74], [7.79, 3.04, 10.45], [7.33, 0.68, 4.39], [7.45, 10.62, 9.49], [3.69, 7.02, 6.29]]}}, "density": {"method": "The volume that VASP's r²SCAN+rVV10 gave after the learned potential's quench.", "known_error": "It was 4% from the measured density (root mean square) in 45 oxide glasses and dense films.", "g_per_cm3": 6.84}, "thermal_conductivity": {"method": "Calculated by the harmonic theory of Allen and Feldman, in r²SCAN+rVV10 without spin, by our plane-wave PAW DFT code. That relaxed the cell's atoms again at its volume, to 0.003 eV/Å, and found its force constants by perturbation theory, at 500 eV and Γ. They were interpolated to 4×4×4 wavevectors, with the long-ranged forces of the Born charges. A mode's diffusivity sums its couplings to the others by the heat flux, and we gave that sum's delta function a Gaussian's standard deviation of 0.83 meV, which is four spacings of the lower half of the modes. The modes have Bose–Einstein statistics, and the structure is frozen at every temperature. Anharmonicity, the long free paths of sound waves, any electrons' heat and a film's interfaces are left out.", "known_error": "It usually reads low, and it failed its check on films. For about 55 bulk oxide glasses at room temperature, it gave a median 0.8 of the measured value, and 0.65 to 1.1 for eight in ten. About a quarter of those were measured as diffusivities, which we multiplied by our own heat capacities. For 19 oxide and nitride films the median was 0.8 too, but that range was 0.5 to 1.6, and it predicted the changes between one laboratory's films no better than assuming none. In–Zn and In–Ga–Zn oxides read 0.45 to 0.75, and no oxide of Hf or Zr could be checked. Other temperatures are nearly unchecked, and the cold values can be much lower still, as Si₃N₄'s was at 100 K.", "at_300_k_w_per_m_k": 0.768, "along_x_y_and_z_at_300_k_w_per_m_k": [0.772, 0.753, 0.778], "by_temperature_w_per_m_k": {"100 K": 0.454, "150 K": 0.591, "200 K": 0.677, "250 K": 0.732, "300 K": 0.768, "400 K": 0.809, "500 K": 0.83, "600 K": 0.843}}, "dielectric_response": {"method": "Perturbation theory in r²SCAN+rVV10 by our DFT code, on a shifted 2×2×2 mesh, with the ions' part from the harmonic modes at Γ. One soft mode can dominate that part in a cell.", "known_error": "These weren't themselves checked against measurements. In 356 oxide cells both constants were a median 2% above those of a method in VASP, whose static constant erred by about 25% against measured oxides. That one was 1.6 to 1.8 times too high for five of nine films with much La or Zr, and only 0.4 to 0.6 of the four highest measured constants, those of Nb₂O₅, SrTa₂O₆, LaLuO₃ and a bismuth borate.", "electronic_dielectric_constant": 4.4, "static_dielectric_constant": 27.1, "mean_born_charges_e": {"Hf": 4.57, "La": 4.11, "O": -2.65}}, "notes_on_the_results": {"remarks": ["2 of the 6 melts showed Bragg peaks at first, and ended amorphous only when cooled again, faster."]}, "run_times": ["r²SCAN+rVV10 relaxation, perturbation theory with a field and Allen–Feldman sums in our DFT code (98 atoms): 601 s on 16 vCPUs (AMD EPYC)."]}